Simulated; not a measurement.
{"material": "amorphous Si₀.₈Tm₀.₂O₁.₉ on In₂AsP", "family": "amorphous insulators on silicon, germanium and other cubic channels", "design": {"channel": "In2AsP", "host": "Si", "guest": "Tm", "share": 0.2, "nitrogen": 0}, "what": "one periodic stack of amorphous Si₀.₈Tm₀.₂O₁.₉ and In₂AsP(001), with two interfaces", "formula": "In48Tm12As20O126P20Si48", "method": "A stack is periodic, with two abrupt interfaces on In₂AsP(001), and has no native oxide, interlayer, hydrogen or fixed charge. Both of the channel's faces end in In. The insulator has just enough extra anions to take the electrons of the faces' cut bonds. The channel is an unstrained, ordered cell of eight atoms, and not a random alloy. The insulator was melted and quenched between the faces by the learned potential PET-MAD, with every mass set to 25 u, under restraints that keep the channel whole, its back bonds free of anions, the anions apart and the film unpolarised. Then r²SCAN relaxed it for up to about eight steps at one k-point, with the channel's inner planes held, and lined up the two sides by the potentials at their atoms. The insulator's edges are medians over 6 cells of the glass alone, which PET-MAD quenched and r²SCAN relaxed. They are from PBE0 with 1/ε∞ of exact exchange, in one snapshot of PET-MAD's zero-point and 300 K vibrations. The channel's edges are HSE06's at r²SCAN's lattice, with the valence edge raised as spin–orbit coupling raises r²SCAN's. The code is our DFT code, but for the channel's lattice and spin–orbit shift and the glass's ε∞, which are VASP's.", "check_against_measurements": {"summary": "This method failed its check, against internal photoemission from one group on 12 channels and photoemission from seven groups on silicon. Between channels, a change in the insulator's conduction edge over the channel's valence edge was 0.68 eV off (root mean square), where 0.5 was allowed and predicting no change gives 0.70. A change of insulator was 0.69 eV off for electrons, against 0.64, and 0.87 for holes, against 0.92. Without silica, both were about twice as far off as predicting no change. Against internal photoemission, the conduction edges of insulators other than silica lay 0.5 eV too low on silicon, on average, and 0.5 eV too high on germanium. Barriers for holes were 0.7 eV too high on average, and Al₂O₃'s and HfO₂'s on silicon 0.9 to 2.3 eV too high. Nine of the alloy channels weren't compared, SiGe among them. The channel's gap, which the barrier for electrons subtracts, is unchecked, as are the density, the permittivity and the bonds.", "properties": {}}, "known_limit": "Where our DFT code holds a lanthanide's 4f shell in the core, it uses pslibrary's PAW files with an added f projector. That projector was set by agreement with VASP, so a repeat in VASP isn't wholly independent.", "caveats": ["The potential feels no long-range field, and it sets where the ions near the interface end up, and so the interface's dipole. Melting eight pairs again in r²SCAN moved their mean barriers by up to 0.7 eV, and the standard errors leave that out.", "A stack has a gap if r²SCAN gives it over 0.3 eV at its one k-point. The others are averaged in, and the mean is unsound if they are the majority.", "The learned potential treated Tm as Lu. DFT has Tm with its 4f shell in the core, so the edges leave out any 4f levels.", "By our own rule, a cell is partly crystallised if its cations' strongest Bragg peak is over half a perfect crystal's. Glassy ones have 0.15 to 0.4 of it, and some lie between.", "The hybrid's gaps of these glasses can miss those of real films by about 2 eV either way. Silica's is 9.9 eV against a measured 8.9 (Afanas'ev and Stesmans, 2000)."], "this_stack": {"electron_barrier_ev": 4.116, "hole_barrier_ev": 3.549, "r2scan_gap_at_one_k_point_ev": 0.91}, "mean_of_all_stacks": {"electron_barrier_ev": 4.36, "hole_barrier_ev": 3.303, "percent_with_a_gap": 100.0}, "partly_crystallised": false, "strongest_bragg_peak_of_the_cations": 0.191, "mean_atom_of_the_channel_faces": {"bonds_to_insulator_anions": 2.375, "bonds_to_insulator_cations": 0.312, "bonds_along_the_face": 0.0, "share_with_under_four_bonds": 0.0}, "largest_force_left_ev_angstrom": 0.115, "quench_ps": 13.8, "structure_from_learned_potential": {"lattice_angstrom": [[12.012, 0.0, 0.0], [0.0, 12.012, 0.0], [0.0, 0.0, 34.499]], "sites_fractional": [["In", 0.9731, 0.9584, 0.4384], ["In", 0.19, 0.2607, 0.447], ["In", 0.9867, 0.5004, 0.4188], ["In", 0.2752, 0.7921, 0.4203], ["In", 0.5132, 0.0272, 0.4115], ["In", 0.757, 0.2492, 0.4265], ["In", 0.5046, 0.5045, 0.4427], ["In", 0.7372, 0.7621, 0.4331], ["P", 0.1258, 0.3733, 0.3888], ["As", 0.3535, 0.1599, 0.3953], ["P", 0.1292, 0.8996, 0.386], ["As", 0.3825, 0.6216, 0.3928], ["P", 0.6223, 0.3807, 0.3938], ["As", 0.8932, 0.118, 0.3921], ["P", 0.6267, 0.8743, 0.3815], ["As", 0.8583, 0.638, 0.3854], ["In", 0.0068, 0.2477, 0.3463], ["In", 0.2571, 0.0177, 0.3466], ["In", 0.0108, 0.7584, 0.3483], ["In", 0.251, 0.5036, 0.3476], ["In", 0.5037, 0.2576, 0.3488], ["In", 0.7558, 0.0061, 0.3462], ["In", 0.5019, 0.7448, 0.3453], ["In", 0.7398, 0.4972, 0.3469], ["P", 0.125, 0.125, 0.3046], ["As", 0.375, 0.375, 0.3046], ["P", 0.125, 0.625, 0.3046], ["As", 0.375, 0.875, 0.3046], ["P", 0.625, 0.125, 0.3046], ["As", 0.875, 0.375, 0.3046], ["P", 0.625, 0.625, 0.3046], ["As", 0.875, 0.875, 0.3046], ["In", 0.004, 0.0, 0.2611], ["In", 0.246, 0.25, 0.2611], ["In", 0.004, 0.5, 0.2611], ["In", 0.246, 0.75, 0.2611], ["In", 0.504, 0.0, 0.2611], ["In", 0.746, 0.25, 0.2611], ["In", 0.504, 0.5, 0.2611], ["In", 0.746, 0.75, 0.2611], ["P", 0.125, 0.375, 0.2176], ["As", 0.375, 0.125, 0.2176], ["P", 0.125, 0.875, 0.2176], ["As", 0.375, 0.625, 0.2176], ["P", 0.625, 0.375, 0.2176], ["As", 0.875, 0.125, 0.2176], ["P", 0.625, 0.875, 0.2176], ["As", 0.875, 0.625, 0.2176], ["In", 0.004, 0.25, 0.1741], ["In", 0.246, 0.0, 0.1741], ["In", 0.004, 0.75, 0.1741], ["In", 0.246, 0.5, 0.1741], ["In", 0.504, 0.25, 0.1741], ["In", 0.746, 0.0, 0.1741], ["In", 0.504, 0.75, 0.1741], ["In", 0.746, 0.5, 0.1741], ["P", 0.125, 0.125, 0.1306], ["As", 0.375, 0.375, 0.1306], ["P", 0.125, 0.625, 0.1306], ["As", 0.375, 0.875, 0.1306], ["P", 0.625, 0.125, 0.1306], ["As", 0.875, 0.375, 0.1306], ["P", 0.625, 0.625, 0.1306], ["As", 0.875, 0.875, 0.1306], ["In", 0.001, 0.9998, 0.0855], ["In", 0.2487, 0.2471, 0.0878], ["In", 0.0037, 0.5095, 0.0839], ["In", 0.2376, 0.7523, 0.0837], ["In", 0.5064, 0.998, 0.0879], ["In", 0.7511, 0.2467, 0.0894], ["In", 0.4988, 0.5093, 0.0889], ["In", 0.7535, 0.7471, 0.0817], ["P", 0.1411, 0.382, 0.0443], ["As", 0.373, 0.1168, 0.0443], ["P", 0.1056, 0.8702, 0.038], ["As", 0.3788, 0.6309, 0.0417], ["P", 0.6324, 0.3834, 0.0526], ["As", 0.8853, 0.142, 0.0427], ["P", 0.6322, 0.8917, 0.0403], ["As", 0.8876, 0.6315, 0.0335], ["In", 0.0146, 0.2743, 0.9987], ["In", 0.2089, 0.0251, 0.003], ["In", 0.0132, 0.7517, 0.9721], ["In", 0.2979, 0.4585, 0.0014], ["In", 0.523, 0.248, 0.0141], ["In", 0.7498, 0.0295, 0.9984], ["In", 0.48, 0.7963, 0.0019], ["In", 0.7459, 0.4897, 0.0003], ["O", 0.9005, 0.291, 0.5197], ["O", 0.0933, 0.9406, 0.7442], ["O", 0.1626, 0.0651, 0.8599], ["O", 0.7326, 0.3322, 0.767], ["Si", 0.583, 0.1688, 0.5962], ["Si", 0.7155, 0.6999, 0.8154], ["Si", 0.3726, 0.31, 0.8127], ["O", 0.3365, 0.8751, 0.9014], ["O", 0.2054, 0.9934, 0.6022], ["O", 0.9964, 0.9013, 0.6749], ["O", 0.7745, 0.2431, 0.9115], ["O", 0.2777, 0.3029, 0.8458], ["Si", 0.4268, 0.889, 0.8667], ["O", 0.4089, 0.3206, 0.9747], ["O", 0.8361, 0.0115, 0.9494], ["O", 0.155, 0.5994, 0.6512], ["O", 0.597, 0.3197, 0.6679], ["Si", 0.7834, 0.7116, 0.6376], ["Si", 0.7062, 0.5861, 0.5046], ["Tm", 0.6616, 0.4014, 0.7183], ["Si", 0.0442, 0.02, 0.8491], ["O", 0.4884, 0.2581, 0.608], ["O", 0.1993, 0.4792, 0.715], ["Si", 0.5712, 0.0257, 0.7341], ["O", 0.4451, 0.4614, 0.6328], ["Si", 0.93, 0.4893, 0.9356], ["Si", 0.8735, 0.9441, 0.6628], ["O", 0.3717, 0.2979, 0.674], ["O", 0.7984, 0.921, 0.4515], ["O", 0.4048, 0.3797, 0.9021], ["O", 0.1052, 0.3143, 0.5496], ["Tm", 0.1859, 0.1282, 0.9161], ["Si", 0.2416, 0.0572, 0.6409], ["Tm", 0.1747, 0.6156, 0.9048], ["O", 0.8172, 0.5635, 0.9264], ["O", 0.6063, 0.9035, 0.4764], ["O", 0.09, 0.5992, 0.4512], ["Tm", 0.1347, 0.3411, 0.7566], ["O", 0.4183, 0.5811, 0.4931], ["Tm", 0.3706, 0.6298, 0.8303], ["O", 0.9982, 0.564, 0.8062], ["O", 0.56, 0.7315, 0.7259], ["Si", 0.3771, 0.3387, 0.508], ["Si", 0.4718, 0.543, 0.5347], ["O", 0.8869, 0.6444, 0.6571], ["O", 0.4894, 0.0467, 0.7703], ["O", 0.4015, 0.0048, 0.5629], ["O", 0.2443, 0.3766, 0.4958], ["Si", 0.4272, 0.2708, 0.9295], ["O", 0.808, 0.1216, 0.7646], ["O", 0.3409, 0.684, 0.65], ["O", 0.6092, 0.5951, 0.9055], ["Si", 0.4698, 0.9041, 0.4816], ["O", 0.8173, 0.6839, 0.7845], ["O", 0.2012, 0.5298, 0.5484], ["O", 0.559, 0.141, 0.5508], ["Si", 0.2124, 0.7216, 0.6589], ["O", 0.8873, 0.9165, 0.7659], ["O", 0.3512, 0.5886, 0.8893], ["O", 0.9788, 0.107, 0.8197], ["O", 0.1551, 0.7929, 0.6252], ["O", 0.7725, 0.932, 0.8816], ["Si", 0.9838, 0.8646, 0.5273], ["Si", 0.2685, 0.8652, 0.9418], ["O", 0.0001, 0.4642, 0.6763], ["O", 0.0274, 0.5828, 0.9379], ["O", 0.1916, 0.769, 0.4738], ["O", 0.0612, 0.8774, 0.5647], ["O", 0.5058, 0.7482, 0.9465], ["O", 0.8238, 0.0146, 0.6998], ["O", 0.9813, 0.783, 0.4367], ["Si", 0.1423, 0.4259, 0.5265], ["Si", 0.2379, 0.2821, 0.6663], ["O", 0.7946, 0.8395, 0.6534], ["Si", 0.155, 0.3354, 0.8603], ["Tm", 0.3557, 0.4725, 0.7515], ["O", 0.9723, 0.0024, 0.8883], ["O", 0.0252, 0.7516, 0.7708], ["O", 0.1887, 0.6589, 0.8393], ["Si", 0.1263, 0.5521, 0.8212], ["O", 0.5559, 0.2401, 0.9198], ["O", 0.5793, 0.0658, 0.6298], ["O", 0.4627, 0.5343, 0.9546], ["Si", 0.4878, 0.9877, 0.6532], ["O", 0.1229, 0.1611, 0.9757], ["O", 0.4479, 0.3552, 0.4691], ["O", 0.6566, 0.605, 0.4604], ["O", 0.6584, 0.1728, 0.9792], ["O", 0.3732, 0.0516, 0.6481], ["O", 0.6771, 0.3854, 0.959], ["O", 0.1811, 0.79, 0.6975], ["Tm", 0.4626, 0.844, 0.5717], ["O", 0.6559, 0.0975, 0.4433], ["O", 0.6865, 0.8286, 0.8233], ["Tm", 0.8258, 0.0749, 0.5674], ["Si", 0.4964, 0.0775, 0.8169], ["Tm", 0.7301, 0.1609, 0.6664], ["O", 0.3061, 0.3012, 0.77], ["O", 0.9197, 0.4124, 0.9743], ["Si", 0.479, 0.3371, 0.6468], ["Si", 0.112, 0.9092, 0.6994], ["O", 0.8824, 0.3803, 0.4499], ["O", 0.1166, 0.2816, 0.899], ["Si", 0.9623, 0.2373, 0.8155], ["O", 0.1862, 0.7546, 0.9418], ["Si", 0.014, 0.8836, 0.7773], ["O", 0.1982, 0.4943, 0.7877], ["O", 0.0464, 0.9099, 0.821], ["Si", 0.672, 0.2621, 0.9425], ["Si", 0.7563, 0.7875, 0.5557], ["O", 0.4169, 0.6282, 0.5661], ["Si", 0.0611, 0.7209, 0.4674], ["O", 0.1991, 0.4014, 0.6434], ["Si", 0.9015, 0.4064, 0.4962], ["O", 0.8632, 0.2813, 0.8418], ["Si", 0.7288, 0.5562, 0.8903], ["O", 0.8068, 0.7138, 0.5906], ["Si", 0.1752, 0.87, 0.588], ["O", 0.4492, 0.0362, 0.4913], ["Tm", 0.284, 0.6883, 0.5195], ["O", 0.4205, 0.4184, 0.5435], ["O", 0.6753, 0.9489, 0.7489], ["O", 0.3667, 0.2106, 0.5225], ["O", 0.34, 0.8817, 0.9815], ["Tm", 0.3087, 0.5362, 0.61], ["Si", 0.6614, 0.9261, 0.8558], ["O", 0.8552, 0.8804, 0.5449], ["O", 0.9465, 0.5909, 0.7317], ["O", 0.4087, 0.0055, 0.8421], ["Si", 0.8981, 0.5482, 0.6903], ["Si", 0.8225, 0.2494, 0.7499], ["O", 0.1826, 0.9686, 0.9451], ["Si", 0.5622, 0.628, 0.9485], ["Si", 0.8751, 0.9376, 0.9134], ["Si", 0.0218, 0.2228, 0.5274], ["O", 0.463, 0.2099, 0.8185], ["O", 0.3988, 0.6386, 0.7684], ["O", 0.78, 0.4949, 0.6944], ["Tm", 0.5167, 0.7239, 0.6696], ["Si", 0.7988, 0.9989, 0.7471], ["O", 0.5299, 0.5143, 0.7329], ["O", 0.6387, 0.8449, 0.5625], ["O", 0.8545, 0.0354, 0.6291], ["O", 0.6454, 0.6219, 0.9844], ["Si", 0.5307, 0.6372, 0.7562], ["O", 0.0761, 0.1974, 0.4845], ["O", 0.4134, 0.8907, 0.4388], ["O", 0.2542, 0.4927, 0.9438], ["O", 0.8063, 0.4959, 0.5078], ["O", 0.3506, 0.1671, 0.9218], ["O", 0.6225, 0.0399, 0.8318], ["O", 0.6074, 0.6384, 0.7954], ["O", 0.7522, 0.0604, 0.5113], ["O", 0.512, 0.955, 0.6979], ["O", 0.4205, 0.4369, 0.809], ["O", 0.1315, 0.472, 0.8608], ["O", 0.7519, 0.7077, 0.5165], ["Si", 0.9421, 0.6469, 0.7741], ["O", 0.0119, 0.955, 0.4952], ["O", 0.8219, 0.2617, 0.7032], ["O", 0.1839, 0.0052, 0.6789], ["Si", 0.1321, 0.4833, 0.6751], ["O", 0.2723, 0.8061, 0.5644], ["O", 0.2148, 0.1868, 0.6343], ["Si", 0.8235, 0.337, 0.8821], ["O", 0.418, 0.7874, 0.8372], ["O", 0.6585, 0.6701, 0.6438], ["O", 0.1607, 0.2655, 0.7028], ["O", 0.4269, 0.809, 0.5097], ["Si", 0.7065, 0.0015, 0.4739], ["O", 0.9246, 0.8184, 0.9273], ["O", 0.0286, 0.4568, 0.5019], ["O", 0.9498, 0.2758, 0.769], ["O", 0.9842, 0.1234, 0.5541], ["O", 0.5553, 0.8951, 0.8825], ["Si", 0.4396, 0.0988, 0.5336], ["O", 0.7574, 0.6378, 0.8542], ["O", 0.4851, 0.8661, 0.6328], ["O", 0.081, 0.3027, 0.8207], ["O", 0.0055, 0.7369, 0.5107], ["O", 0.7144, 0.1945, 0.5993], ["O", 0.7296, 0.4304, 0.873], ["O", 0.6173, 0.1332, 0.7119], ["Si", 0.3758, 0.4965, 0.9217], ["O", 0.6058, 0.5417, 0.5322], ["O", 0.9315, 0.4043, 0.8986]]}, "structure_after_r2scan": {"lattice_angstrom": [[12.012, 0.0, 0.0], [0.0, 12.012, 0.0], [0.0, 0.0, 34.499]], "sites_fractional": [["In", 0.9698, 0.9516, 0.4429], ["In", 0.1899, 0.2462, 0.4499], ["In", 0.985, 0.4888, 0.4217], ["In", 0.2703, 0.7832, 0.4212], ["In", 0.512, 0.0201, 0.414], ["In", 0.7537, 0.2401, 0.4287], ["In", 0.5048, 0.4948, 0.4453], ["In", 0.7438, 0.7519, 0.4351], ["P", 0.1263, 0.3643, 0.3914], ["As", 0.3517, 0.1518, 0.3969], ["P", 0.1233, 0.8943, 0.3883], ["As", 0.3824, 0.6147, 0.3947], ["P", 0.6219, 0.3746, 0.3953], ["As", 0.8915, 0.1102, 0.3942], ["P", 0.6284, 0.868, 0.3842], ["As", 0.8597, 0.6284, 0.3867], ["In", 0.0031, 0.2437, 0.3475], ["In", 0.252, 0.0118, 0.3475], ["In", 0.0073, 0.754, 0.3486], ["In", 0.2483, 0.4995, 0.3489], ["In", 0.5007, 0.2544, 0.3496], ["In", 0.7527, 0.0023, 0.347], ["In", 0.4997, 0.7423, 0.3465], ["In", 0.7368, 0.4934, 0.3472], ["P", 0.125, 0.125, 0.3046], ["As", 0.375, 0.375, 0.3046], ["P", 0.125, 0.625, 0.3046], ["As", 0.375, 0.875, 0.3046], ["P", 0.625, 0.125, 0.3046], ["As", 0.875, 0.375, 0.3046], ["P", 0.625, 0.625, 0.3046], ["As", 0.875, 0.875, 0.3046], ["In", 0.004, 0.0, 0.2611], ["In", 0.246, 0.25, 0.2611], ["In", 0.004, 0.5, 0.2611], ["In", 0.246, 0.75, 0.2611], ["In", 0.504, 0.0, 0.2611], ["In", 0.746, 0.25, 0.2611], ["In", 0.504, 0.5, 0.2611], ["In", 0.746, 0.75, 0.2611], ["P", 0.125, 0.375, 0.2176], ["As", 0.375, 0.125, 0.2176], ["P", 0.125, 0.875, 0.2176], ["As", 0.375, 0.625, 0.2176], ["P", 0.625, 0.375, 0.2176], ["As", 0.875, 0.125, 0.2176], ["P", 0.625, 0.875, 0.2176], ["As", 0.875, 0.625, 0.2176], ["In", 0.004, 0.25, 0.1741], ["In", 0.246, 0.0, 0.1741], ["In", 0.004, 0.75, 0.1741], ["In", 0.246, 0.5, 0.1741], ["In", 0.504, 0.25, 0.1741], ["In", 0.746, 0.0, 0.1741], ["In", 0.504, 0.75, 0.1741], ["In", 0.746, 0.5, 0.1741], ["P", 0.125, 0.125, 0.1306], ["As", 0.375, 0.375, 0.1306], ["P", 0.125, 0.625, 0.1306], ["As", 0.375, 0.875, 0.1306], ["P", 0.625, 0.125, 0.1306], ["As", 0.875, 0.375, 0.1306], ["P", 0.625, 0.625, 0.1306], ["As", 0.875, 0.875, 0.1306], ["In", 0.0029, 0.9978, 0.0863], ["In", 0.2504, 0.2434, 0.088], ["In", 0.0035, 0.5079, 0.084], ["In", 0.2356, 0.7526, 0.0845], ["In", 0.5073, 0.9958, 0.0882], ["In", 0.7524, 0.2439, 0.0898], ["In", 0.4974, 0.5103, 0.089], ["In", 0.7533, 0.7442, 0.082], ["P", 0.1338, 0.3736, 0.0457], ["As", 0.3699, 0.1084, 0.0452], ["P", 0.0987, 0.8612, 0.0408], ["As", 0.3686, 0.6233, 0.043], ["P", 0.6292, 0.3789, 0.0549], ["As", 0.8806, 0.1319, 0.0437], ["P", 0.6256, 0.8799, 0.0409], ["As", 0.8799, 0.6218, 0.0332], ["In", 0.0089, 0.2617, 0.0005], ["In", 0.2054, 0.0122, 0.0052], ["In", 0.9993, 0.7329, 0.974], ["In", 0.2923, 0.4465, 0.0037], ["In", 0.5206, 0.2417, 0.017], ["In", 0.746, 0.0144, 0.0007], ["In", 0.4711, 0.7832, 0.003], ["In", 0.7361, 0.4747, 0.9999], ["O", 0.9023, 0.2778, 0.5235], ["O", 0.0743, 0.9165, 0.7466], ["O", 0.1469, 0.0365, 0.8608], ["O", 0.7141, 0.3129, 0.7707], ["Si", 0.5718, 0.1485, 0.597], ["Si", 0.6935, 0.6737, 0.819], ["Si", 0.351, 0.2812, 0.8142], ["O", 0.3181, 0.8561, 0.9045], ["O", 0.2104, 0.9682, 0.606], ["O", 0.9816, 0.8777, 0.6771], ["O", 0.7579, 0.2219, 0.9149], ["O", 0.2603, 0.2749, 0.8491], ["Si", 0.4087, 0.8648, 0.8695], ["O", 0.3948, 0.3013, 0.9796], ["O", 0.8263, 0.9936, 0.9508], ["O", 0.1475, 0.5804, 0.6541], ["O", 0.5794, 0.2921, 0.67], ["Si", 0.7691, 0.6969, 0.6429], ["Si", 0.7074, 0.5714, 0.5079], ["Tm", 0.648, 0.3766, 0.7192], ["Si", 0.0289, 0.9904, 0.8498], ["O", 0.4739, 0.2343, 0.609], ["O", 0.1818, 0.4546, 0.7166], ["Si", 0.5552, 0.9939, 0.7349], ["O", 0.4308, 0.4374, 0.635], ["Si", 0.9141, 0.4683, 0.9366], ["Si", 0.8599, 0.9259, 0.6664], ["O", 0.3561, 0.2753, 0.6758], ["O", 0.7952, 0.9119, 0.4553], ["O", 0.3891, 0.3516, 0.9065], ["O", 0.1065, 0.3011, 0.5534], ["Tm", 0.1659, 0.1018, 0.9175], ["Si", 0.2317, 0.037, 0.6448], ["Tm", 0.1606, 0.5948, 0.9062], ["O", 0.7968, 0.5379, 0.9298], ["O", 0.6006, 0.8947, 0.4796], ["O", 0.0846, 0.589, 0.4552], ["Tm", 0.1123, 0.3163, 0.7572], ["O", 0.4188, 0.5674, 0.496], ["Tm", 0.3594, 0.5998, 0.8322], ["O", 0.9796, 0.5465, 0.8114], ["O", 0.5511, 0.7058, 0.7322], ["Si", 0.3768, 0.3261, 0.5104], ["Si", 0.472, 0.5288, 0.5375], ["O", 0.8715, 0.634, 0.6652], ["O", 0.4716, 0.0139, 0.7709], ["O", 0.3966, 0.9879, 0.5637], ["O", 0.2441, 0.3654, 0.4987], ["Si", 0.4093, 0.2448, 0.935], ["O", 0.7804, 0.0986, 0.7693], ["O", 0.3341, 0.6657, 0.6564], ["O", 0.5888, 0.5654, 0.9092], ["Si", 0.4639, 0.8915, 0.4819], ["O", 0.7949, 0.6573, 0.7882], ["O", 0.2011, 0.5149, 0.552], ["O", 0.5519, 0.1237, 0.5514], ["Si", 0.2043, 0.7021, 0.6625], ["O", 0.8682, 0.8963, 0.7708], ["O", 0.3366, 0.5612, 0.8917], ["O", 0.9623, 0.0785, 0.8213], ["O", 0.1511, 0.7714, 0.6278], ["O", 0.7531, 0.9108, 0.8842], ["Si", 0.981, 0.8502, 0.5315], ["Si", 0.2519, 0.8447, 0.9451], ["O", 0.9866, 0.4476, 0.6771], ["O", 0.01, 0.5626, 0.9382], ["O", 0.1866, 0.7611, 0.4753], ["O", 0.0585, 0.8642, 0.5689], ["O", 0.4873, 0.7251, 0.9484], ["O", 0.8136, 0.9969, 0.704], ["O", 0.9718, 0.7749, 0.4418], ["Si", 0.1427, 0.4114, 0.5296], ["Si", 0.2225, 0.2615, 0.6671], ["O", 0.7748, 0.8251, 0.6588], ["Si", 0.1366, 0.3099, 0.862], ["Tm", 0.3374, 0.4446, 0.7522], ["O", 0.9578, 0.9755, 0.8895], ["O", 0.9989, 0.725, 0.7695], ["O", 0.1757, 0.6324, 0.8417], ["Si", 0.1096, 0.5279, 0.8233], ["O", 0.5375, 0.2093, 0.9264], ["O", 0.5656, 0.0461, 0.6313], ["O", 0.4413, 0.5118, 0.9584], ["Si", 0.4736, 0.9689, 0.6543], ["O", 0.1144, 0.1444, 0.979], ["O", 0.4499, 0.3442, 0.4723], ["O", 0.66, 0.5923, 0.4638], ["O", 0.6538, 0.1576, 0.9845], ["O", 0.3611, 0.0372, 0.6569], ["O", 0.6555, 0.3643, 0.9622], ["O", 0.1683, 0.7699, 0.7007], ["Tm", 0.4587, 0.8242, 0.5715], ["O", 0.6526, 0.0901, 0.4474], ["O", 0.6647, 0.8023, 0.8269], ["Tm", 0.8239, 0.0603, 0.5703], ["Si", 0.4768, 0.0483, 0.8172], ["Tm", 0.7145, 0.1381, 0.6677], ["O", 0.2819, 0.2747, 0.7724], ["O", 0.9056, 0.3955, 0.9765], ["Si", 0.463, 0.3123, 0.6479], ["Si", 0.0969, 0.8877, 0.7016], ["O", 0.8818, 0.3687, 0.4535], ["O", 0.0971, 0.2566, 0.9009], ["Si", 0.9448, 0.2088, 0.8179], ["O", 0.1727, 0.7314, 0.9462], ["Si", 0.9945, 0.8565, 0.7787], ["O", 0.1765, 0.4681, 0.7892], ["O", 0.0295, 0.8781, 0.8228], ["Si", 0.6564, 0.2404, 0.9458], ["Si", 0.7539, 0.7711, 0.5603], ["O", 0.4173, 0.615, 0.5688], ["Si", 0.0564, 0.7116, 0.4704], ["O", 0.1858, 0.3811, 0.6448], ["Si", 0.9024, 0.393, 0.4997], ["O", 0.8465, 0.2514, 0.8451], ["Si", 0.7087, 0.5305, 0.8932], ["O", 0.7985, 0.6981, 0.5965], ["Si", 0.1737, 0.8483, 0.5906], ["O", 0.4379, 0.0227, 0.4918], ["Tm", 0.2801, 0.6721, 0.519], ["O", 0.4196, 0.4047, 0.5465], ["O", 0.66, 0.9211, 0.7508], ["O", 0.3617, 0.198, 0.5246], ["O", 0.3268, 0.8658, 0.984], ["Tm", 0.3031, 0.5239, 0.6113], ["Si", 0.6418, 0.9027, 0.8583], ["O", 0.8537, 0.8639, 0.5506], ["O", 0.9194, 0.5473, 0.7376], ["O", 0.3896, 0.9776, 0.8432], ["Si", 0.8814, 0.5245, 0.6927], ["Si", 0.7998, 0.2252, 0.7541], ["O", 0.1627, 0.9452, 0.9491], ["Si", 0.542, 0.6045, 0.9514], ["Si", 0.8585, 0.9155, 0.9148], ["Si", 0.0231, 0.2092, 0.5313], ["O", 0.4415, 0.1804, 0.8188], ["O", 0.3807, 0.6107, 0.77], ["O", 0.7649, 0.4665, 0.6916], ["Tm", 0.5058, 0.7235, 0.6754], ["Si", 0.7812, 0.9767, 0.7503], ["O", 0.5151, 0.4862, 0.7372], ["O", 0.6365, 0.8293, 0.5667], ["O", 0.8421, 0.0179, 0.633], ["O", 0.6251, 0.6018, 0.9876], ["Si", 0.5141, 0.6085, 0.7598], ["O", 0.0784, 0.1827, 0.4887], ["O", 0.4116, 0.8784, 0.4388], ["O", 0.2362, 0.4697, 0.9465], ["O", 0.8072, 0.4813, 0.5122], ["O", 0.3297, 0.1422, 0.9294], ["O", 0.6023, 0.0147, 0.8336], ["O", 0.5828, 0.6089, 0.8014], ["O", 0.7484, 0.0464, 0.515], ["O", 0.5029, 0.9182, 0.6978], ["O", 0.3994, 0.408, 0.8111], ["O", 0.1159, 0.4466, 0.8627], ["O", 0.753, 0.6918, 0.5214], ["Si", 0.9194, 0.6191, 0.7771], ["O", 0.0055, 0.9437, 0.5002], ["O", 0.7983, 0.2378, 0.7077], ["O", 0.1669, 0.986, 0.6817], ["Si", 0.1189, 0.4631, 0.6759], ["O", 0.2678, 0.7824, 0.5664], ["O", 0.2012, 0.1645, 0.6357], ["Si", 0.8063, 0.3126, 0.8842], ["O", 0.4005, 0.7584, 0.8424], ["O", 0.6437, 0.657, 0.6492], ["O", 0.1448, 0.2429, 0.7036], ["O", 0.4194, 0.7957, 0.5096], ["Si", 0.7017, 0.9914, 0.477], ["O", 0.9043, 0.7961, 0.9302], ["O", 0.029, 0.4435, 0.5057], ["O", 0.9289, 0.2477, 0.7719], ["O", 0.9844, 0.1124, 0.5593], ["O", 0.5364, 0.8747, 0.8859], ["Si", 0.4315, 0.0832, 0.5343], ["O", 0.7372, 0.6155, 0.8584], ["O", 0.4621, 0.8513, 0.6324], ["O", 0.0622, 0.2761, 0.8229], ["O", 0.0064, 0.7238, 0.5148], ["O", 0.7025, 0.1748, 0.6021], ["O", 0.7112, 0.4051, 0.8756], ["O", 0.5978, 0.1013, 0.7122], ["Si", 0.3579, 0.4699, 0.9244], ["O", 0.606, 0.5269, 0.5353], ["O", 0.9135, 0.3817, 0.9004]]}, "definitions": "The barrier for holes is the channel's valence edge less the insulator's, and that for electrons is the insulator's conduction edge less the channel's. By our own rule, the glass's valence edge passes over one filled level for every 20 anions, which in oxides usually puts it 0.2 to 0.7 eV under the highest, and with nitrogen can put it further. Its conduction edge passes over up to as many empty levels that are spread over fewer than ten atoms.", "run_times": ["r²SCAN and HSE06 on the channel's crystal in our DFT code (8 atoms): 118 s on 16 vCPUs (AMD EPYC).", "melt, quench and vibrations of the glass with PET-MAD, 6 runs (116 atoms): 1,670 to 2,416 s each on 4 vCPUs (AMD EPYC, Intel Xeon).", "r²SCAN relaxation of the glass in our DFT code, 6 runs (116 atoms): 146 to 759 s each on 16 vCPUs (AMD EPYC, Intel Xeon).", "levels of the glass in our DFT code, once with HSE06 and twice with dielectric-dependent PBE0, 6 runs (116 atoms): 254 to 1,258 s each on 16 vCPUs (AMD EPYC, Intel Xeon).", "melt and quench of the insulator on the channel with PET-MAD, 10 runs (274 atoms): 614 to 1,724 s each on 16 vCPUs (AMD EPYC, Intel Xeon).", "r²SCAN relaxation of the stack in our DFT code, 10 runs (274 atoms): 317 to 895 s each on 16 vCPUs (AMD EPYC, Intel Xeon)."]}